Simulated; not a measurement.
{"formula": "BaCuScS3", "space_group": "Cmcm", "property": "band gap's change with temperature", "method": {"name": "the non-adiabatic theory of Allen, Heine and Cardona, with r²SCAN's electrons and harmonic phonons from displaced atoms in a supercell, and a learned potential's thermal expansion", "program": "VASP 6.6.1, with our DFT code for the Born charges, the electronic permittivity and the expansion's effect on the gap; UPET 0.3.1 for the learned potentials; phonopy 4.13.0 to test the phonons; and our own scripts for the force constants, the longest polar waves, Fröhlich's estimate and the expansion", "known_error": "In our tests on tetrahedral group IV, III–V and II–VI semiconductors, 12 slopes near 300 K were typically 12% off measurement, mostly too gentle, and 15 zero-point shifts 40% off (most against the values in Miglio et al., arXiv:2011.12765), mostly too large in size, but other crystals may err far more: in LiH the method missed nearly all of the gap's measured fall from 0 to 300 K."}, "notes": ["Each shift, and each change of the cell, is from the static crystal, whose atoms are at rest. A band edge's shift is positive upward in energy. The edges' wave vectors are the ground state's, and a real or warm crystal may order its valleys otherwise. Excitons, spin–orbit coupling and the phonons' anharmonicity are left out.", "The thermal expansion is by the quasi-harmonic approximation to first order, in the learned potential PET-OMAD, on a structure that the potential relaxed and DFT didn't. Its strains are put on the cell that is given, and DFT gives their effect on the gap.", "Such potentials' expansions are typically 10 to 20% off measurement, and sometimes far more, and they often err on which axis expands more.", "The phonons were calculated in one supercell, of 72 atoms and with one wave vector for its electrons, and interpolated to a mesh of 18×18×8, with a correction for longer polar waves.", "A broadening of the levels by 20 meV leaves the polar phonons' part of the slope unsure by about 20%, and usually too steep.", "The real gap of some compounds of Cu widens with warming. If this is such a crystal, even the slope's sign may be wrong. After our tests, and with our DFT code, this method gave PbTe +0.03 meV/K in all and −0.08 at a fixed lattice, against a measured +0.3 to +0.5 (quoted in arXiv:1809.02643).", "Fröhlich's binding, αħω, is what the field of the polar phonons alone would give a carrier at its band edge, and is only for comparison. Its mass is the square of the mean of √m over directions and over the edge's bands, a polar phonon's energy from the edge.", "A band edge's k is in the reciprocal vectors of the cell that is given.", "The gap at 300 K is the ground state's gap plus the shift, so it has that gap's error.", "The remaining notes are on the crystal's structure and ground state.", "r²SCAN puts Cu's and Ag's filled d levels too high, so such a compound's gap is typically 0.6 to 1.1 eV too narrow, and can close."], "caution": "Some of these results are doubtful; see the notes after them.", "structure": {"cell": {"a": 3.894, "b": 13.446, "c": 9.804}, "sites": [["Ba", "4c", 0, 0.256, 0.25], ["Cu", "4c", 0, 0.5329, 0.25], ["Sc", "4a", 0, 0, 0], ["S", "4c", 0, 0.9375, 0.25], ["S", "8f", 0, 0.3732, 0.5544]], "relaxed_in": "r²SCAN", "starting_structure": "a calculated one from the Materials Project"}, "values": {"slope_at_300_K_meV_per_K": -0.22, "zero_point_shift_meV": -108, "shift_at_300_K_meV": -146, "change_from_0_to_300_K_meV": -38, "band_gap_at_300_K_in_r²SCAN_eV": 0.92, "by_vibrations_at_a_fixed_lattice": {"slope_at_300_K_meV_per_K": -0.24, "zero_point_shift_meV": -112, "shift_at_300_K_meV": -152}, "by_thermal_expansion": {"slope_at_300_K_meV_per_K": 0.01, "zero_point_shift_meV": 4, "shift_at_300_K_meV": 6}, "valence_edge_at_a_fixed_lattice": {"at": "Γ", "slope_at_300_K_meV_per_K": 0.1, "zero_point_shift_meV": 57, "shift_at_300_K_meV": 71}, "conduction_edge_at_a_fixed_lattice": {"at": "the zone-boundary point k = (0, 1, 0)", "slope_at_300_K_meV_per_K": -0.14, "zero_point_shift_meV": -56, "shift_at_300_K_meV": -80}, "frohlich_coupling": {"hole": 1.6, "electron": 1.5}, "frohlich_binding_meV": {"hole": 55, "electron": 53}, "frohlich_mass_m_e": {"hole": 0.82, "electron": 0.76}, "mean_electronic_permittivity": 6.9, "mean_static_permittivity": 17.0, "mean_polar_phonon_meV": 35, "mean_phonon_meV": 23, "rms_displacement_along_one_axis_pm": {"S": {"0 K": 5.0, "300 K": 8.7}, "Sc": {"0 K": 4.7, "300 K": 8.6}, "Cu": {"0 K": 5.0, "300 K": 10.7}, "Ba": {"0 K": 4.0, "300 K": 10.0}}, "volume_change_in_a_learned_potential_percent": {"0 K": 0.56, "300 K": 1.43}, "axes_change_at_300_K_in_a_learned_potential_percent": {"a": 0.35, "b": 0.7, "c": 0.37}}, "measured": ["Measured: band gap 2.06 eV (powder, diffuse reflection spectroscopy).", "Measured: optical gap 2.06 eV (at an unstated temperature, by diffuse reflectance, on a powder)."], "ground_state": {"method": "r²SCAN", "program": "our DFT code", "energy_above_hull_meV_per_atom": 0, "band_gap_eV": 1.06, "magnetic_order": "none"}, "notes_on_the_results": {"notes": ["A second learned potential, PET-MAD, gives its own expansion, likewise of a structure that it relaxed, which moves the gap by +8 meV at 0 K and +20 meV at 300 K, with a slope of +0.052 meV/K.", "Halving that mesh moves the shifts at 0 and 300 K by 18 and 12 meV, and the slope by 0.04 meV/K.", "The conduction edge's shift was taken 0.05 Å⁻¹ from it, at the nearest point that the sums' meshes hold, which makes it less sure.", "In VASP's runs for the vibrations, the gap between the wave vectors of the ground state's edges is 1.08 eV before any shift."]}, "run_times": {"this_property": ["Our DFT code, r²SCAN single point, 8 runs (12 atoms): from 13 s (96 k-points) to 23 s (160 k-points) on 4 vCPUs (Intel Xeon), summing to 2.7 min.", "Our DFT code, r²SCAN DFPT permittivity and Born charges with their ground state (12 atoms, 96 k-points, further k-points of its own for the field's response): 29 s on 16 vCPUs (AMD EPYC).", "The learned potential PET-OMAD, relaxation, and quasi-harmonic phonons in supercells (12-atom unit cell): 2.0 min on 4 vCPUs (AMD EPYC).", "Our DFT code, r²SCAN single point with band energies, 7 runs (12 atoms, 48 k-points, bands at 28 k-points): 15 to 17 s each on 4 vCPUs (Intel Xeon), summing to 1.9 min.", "The learned potential PET-MAD, relaxation, and quasi-harmonic phonons in supercells (12-atom unit cell): 92 s on 4 vCPUs (Intel Xeon)."]}}